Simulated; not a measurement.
{"formula": "La4Se7S", "space_group": "P1", "property": "electric field gradients and quadrupole couplings", "method": {"name": "r²SCAN+rVV10", "program": "dft", "known_error": "In our tests on 74 crystals, 83 quadrupole couplings of various elements lay typically 10% from the measured ones, and within 25% four times in five, though small ones can be far off."}, "notes": ["The gradients are for atoms at rest. Vzz is the tensor's principal value of largest size. A coupling is the size of eQVzz/h, for the isotope's tabulated quadrupole moment Q (Stone, IAEA, INDC(NDS)-0833, 2021). A site's number counts its element's sites in the structure's order."], "caution": "The crystal's structure or ground state is in some doubt; see the notes after the results.", "structure": {"cell": {"a": 4.236, "b": 8.482, "c": 8.53, "alpha": 89.85, "beta": 89.99, "gamma": 89.98}, "sites": [["La", "1a", 0, 0, 0], ["La", "1a", 0.0504, 0.5001, 0.9901], ["La", "1a", 0.4929, 0.2509, 0.5527], ["La", "1a", 0.5628, 0.7401, 0.5527], ["Se", "1a", 0.0188, 0.9987, 0.6403], ["Se", "1a", 0.1042, 0.7542, 0.2766], ["Se", "1a", 0.459, 0.9887, 0.2742], ["Se", "1a", 0.5191, 0.2483, 0.9088], ["Se", "1a", 0.5349, 0.7473, 0.9086], ["Se", "1a", 0.5988, 0.49, 0.2709], ["Se", "1a", 0.9531, 0.2584, 0.277], ["S", "1a", 0.0377, 0.499, 0.6393]], "relaxed_in": "r²SCAN+rVV10", "starting_structure": "a calculated one from the Materials Project"}, "values": {"sites": {"La1": {"Vzz_1e21_V_per_m2": -5.28, "asymmetry": 0.55, "Vzz_axis": "towards a neighbouring Se", "isotope": "139La", "quadrupole_coupling_size_MHz": 26.3, "highest_NQR_line_MHz": 5.46}, "La2": {"Vzz_1e21_V_per_m2": -4.46, "asymmetry": 0.77, "Vzz_axis": "towards a neighbouring Se", "isotope": "139La", "quadrupole_coupling_size_MHz": 22.2, "highest_NQR_line_MHz": 4.46}, "La3": {"Vzz_1e21_V_per_m2": -5.49, "asymmetry": 0.8, "Vzz_axis": "towards a neighbouring Se", "isotope": "139La", "quadrupole_coupling_size_MHz": 27.4, "highest_NQR_line_MHz": 5.46}, "La4": {"Vzz_1e21_V_per_m2": -5.34, "asymmetry": 0.44, "Vzz_axis": "towards a neighbouring Se", "isotope": "139La", "quadrupole_coupling_size_MHz": 26.6, "highest_NQR_line_MHz": 5.58}, "Se1": {"Vzz_1e21_V_per_m2": -6.08, "asymmetry": 0.7}, "Se2": {"Vzz_1e21_V_per_m2": 44.4, "asymmetry": 0.05}, "Se3": {"Vzz_1e21_V_per_m2": 45.5, "asymmetry": 0.05}, "Se4": {"Vzz_1e21_V_per_m2": -6.12, "asymmetry": 0.62}, "Se5": {"Vzz_1e21_V_per_m2": -6.17, "asymmetry": 0.55}, "Se6": {"Vzz_1e21_V_per_m2": 45.7, "asymmetry": 0.05}, "Se7": {"Vzz_1e21_V_per_m2": 43.4, "asymmetry": 0.06}, "S": {"Vzz_1e21_V_per_m2": -2.78, "asymmetry": 0.71, "isotope": "33S", "quadrupole_coupling_size_MHz": 4.66, "highest_NQR_line_MHz": 2.52}}}, "ground_state": {"method": "r²SCAN+rVV10", "program": "dft", "energy_above_hull_meV_per_atom": 4, "magnetic_order": "none"}, "notes_on_the_results": {"notes": ["The remaining notes are on the crystal's structure and ground state.", "In r²SCAN+rVV10, a gap as narrow as this crystal's is often half the real one, or less."]}, "run_times": {"this_property": ["r²SCAN+rVV10 single point with electric field gradients (12 atoms, 126 k-points): 20 s on 16 vCPUs (AMD EPYC)."]}}